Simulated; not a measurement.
{"material": "amorphous In₄₉Zn₂₆Sn₂₅ oxide", "nominal_atomic_percent": {"In": 19.64, "O": 59.92, "Sn": 10.02, "Zn": 10.42}, "how_its_cells_were_made": "The learned potential PET-MAD-S 1.6 cooled 6 melts of about 102 atoms (starting temperature 3400 to 4300 K) at 75 to 96 K/ps, with its pressure corrected to DFT's, to 45% of their starting temperature, and then to 300 K in a few ps. VASP, in r²SCAN+rVV10 without spin, then relaxed each glass's atoms and volume at 0 K. Springs kept the hot anions from pairing. So fast a quench leaves more disorder than a real glass has, and the composition may really crystallise or unmix.", "cell": "Number 3 of 6. One cell's values scatter about the glass's.", "atoms_in_the_cell": {"In": 20, "O": 61, "Sn": 10, "Zn": 11}, "structure": {"method": "A learned potential's quench, last relaxed in r²SCAN+rVV10 by our DFT code.", "cubic_cell_side_angstrom": 10.906, "positions_angstrom": {"In": [[4.16, 7.66, 0.53], [6.13, 2.37, 9.0], [9.38, 3.68, 0.28], [6.53, 10.44, 3.93], [0.66, 9.05, 10.88], [6.84, 5.29, 2.22], [1.72, 2.3, 8.8], [8.17, 7.14, 7.07], [2.13, 7.5, 2.99], [9.92, 5.44, 3.39], [0.4, 10.73, 4.12], [9.96, 4.55, 6.4], [3.92, 2.53, 0.46], [8.57, 9.77, 9.34], [2.71, 5.43, 5.72], [1.59, 4.89, 0.57], [6.11, 4.46, 5.9], [5.31, 7.59, 4.1], [6.02, 10.39, 7.12], [3.28, 9.51, 5.78]], "O": [[8.13, 2.68, 9.65], [10.8, 9.35, 5.9], [10.4, 7.51, 0.75], [4.19, 4.0, 4.96], [2.76, 3.45, 7.35], [6.77, 0.23, 8.95], [3.26, 7.31, 4.75], [5.38, 4.25, 9.69], [4.36, 9.43, 8.14], [2.52, 3.22, 1.91], [7.77, 9.77, 0.46], [0.21, 7.18, 3.67], [1.76, 9.18, 1.73], [9.15, 6.23, 5.39], [2.91, 6.21, 1.49], [2.64, 0.68, 0.65], [8.15, 5.33, 10.6], [10.83, 5.11, 10.24], [9.69, 9.79, 3.2], [6.07, 6.69, 0.85], [2.57, 8.69, 10.01], [7.88, 0.95, 2.93], [2.31, 6.07, 9.27], [9.68, 0.18, 8.07], [4.88, 7.15, 9.56], [7.34, 0.43, 5.63], [10.27, 10.66, 0.19], [7.86, 9.14, 7.19], [2.61, 3.6, 10.17], [1.83, 4.89, 3.87], [10.8, 2.3, 10.2], [6.91, 8.61, 3.17], [10.4, 8.56, 9.12], [4.17, 8.48, 2.51], [10.07, 3.58, 4.43], [10.87, 4.22, 1.89], [0.31, 1.35, 2.6], [6.17, 5.77, 4.2], [5.0, 0.65, 2.9], [5.51, 2.79, 7.01], [0.82, 5.81, 6.45], [4.12, 1.5, 9.36], [2.04, 8.47, 7.09], [5.92, 1.76, 0.48], [8.0, 3.56, 1.86], [2.43, 10.17, 4.0], [10.05, 0.96, 5.33], [1.68, 0.2, 8.72], [6.81, 5.67, 7.54], [5.19, 3.85, 2.01], [4.05, 6.04, 7.17], [9.66, 6.03, 8.08], [6.88, 3.06, 4.31], [2.04, 2.01, 4.83], [7.79, 7.63, 9.44], [4.59, 9.87, 0.31], [0.1, 3.3, 7.78], [5.36, 9.23, 5.4], [8.52, 2.98, 6.74], [4.14, 0.46, 6.35], [8.52, 6.52, 2.35]], "Sn": [[3.69, 2.32, 5.99], [3.32, 7.55, 8.34], [9.56, 6.71, 10.01], [6.46, 2.3, 2.37], [1.05, 3.04, 3.39], [9.53, 2.11, 8.42], [6.48, 5.95, 9.63], [3.43, 10.53, 9.61], [3.41, 10.37, 2.16], [8.5, 2.05, 4.88]], "Zn": [[0.65, 1.14, 0.69], [3.65, 4.4, 3.05], [0.09, 7.46, 5.66], [9.73, 8.08, 2.53], [9.11, 10.33, 6.21], [0.56, 9.7, 7.77], [9.07, 10.78, 1.69], [3.71, 4.64, 8.7], [6.24, 10.82, 10.89], [0.74, 5.43, 8.41], [7.28, 8.13, 1.36]]}}, "density": {"method": "The volume that VASP's r²SCAN+rVV10 gave after the learned potential's quench.", "known_error": "It was 4% from the measured density (root mean square) in 45 oxide glasses and dense films.", "g_per_cm3": 6.63}, "thermal_conductivity": {"method": "Calculated by the harmonic theory of Allen and Feldman, in r²SCAN+rVV10 without spin, by our plane-wave PAW DFT code. That relaxed the cell's atoms again at its volume, to 0.003 eV/Å, and found its force constants by perturbation theory, at 500 eV and Γ. They were interpolated to 4×4×4 wavevectors, with the long-ranged forces of the Born charges. A mode's diffusivity sums its couplings to the others by the heat flux, and we gave that sum's delta function a Gaussian's standard deviation of 0.98 meV, which is four spacings of the lower half of the modes. The modes have Bose–Einstein statistics, and the structure is frozen at every temperature. Anharmonicity, the long free paths of sound waves, any electrons' heat and a film's interfaces are left out.", "known_error": "It usually reads low, and it failed its check on films. For about 55 bulk oxide glasses at room temperature, it gave a median 0.8 of the measured value, and 0.65 to 1.1 for eight in ten. About a quarter of those were measured as diffusivities, which we multiplied by our own heat capacities. For 19 oxide and nitride films the median was 0.8 too, but that range was 0.5 to 1.6, and it predicted the changes between one laboratory's films no better than assuming none. In–Zn and In–Ga–Zn oxides read 0.45 to 0.75, and no oxide of Hf or Zr could be checked. Other temperatures are nearly unchecked, and the cold values can be much lower still, as Si₃N₄'s was at 100 K.", "at_300_k_w_per_m_k": 0.821, "along_x_y_and_z_at_300_k_w_per_m_k": [0.803, 0.856, 0.804], "by_temperature_w_per_m_k": {"100 K": 0.457, "150 K": 0.602, "200 K": 0.703, "250 K": 0.773, "300 K": 0.821, "400 K": 0.879, "500 K": 0.91, "600 K": 0.929}}, "dielectric_response": {"method": "Perturbation theory in r²SCAN+rVV10 by our DFT code, on a shifted 2×2×2 mesh, with the ions' part from the harmonic modes at Γ. One soft mode can dominate that part in a cell.", "known_error": "These weren't themselves checked against measurements. In 356 oxide cells both constants were a median 2% above those of a method in VASP, whose static constant erred by about 25% against measured oxides. That one was 1.6 to 1.8 times too high for five of nine films with much La or Zr, and only 0.4 to 0.6 of the four highest measured constants, those of Nb₂O₅, SrTa₂O₆, LaLuO₃ and a bismuth borate.", "electronic_dielectric_constant": 4.5, "static_dielectric_constant": 16.3, "mean_born_charges_e": {"In": 3.31, "O": -2.13, "Sn": 3.99, "Zn": 2.16}}, "run_times": ["r²SCAN+rVV10 relaxation, perturbation theory with a field and Allen–Feldman sums in our DFT code (102 atoms): 766 s on 16 vCPUs (AMD EPYC)."]}